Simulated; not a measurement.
{"formula": "Ba(OH)2", "space_group": "P2_1/c", "property": "electric field gradients and quadrupole couplings", "method": {"name": "r²SCAN", "program": "dft", "known_error": "In our tests on 74 crystals, 83 quadrupole couplings of various elements lay typically 10% from the measured ones, and within 25% four times in five, though small ones can be far off."}, "notes": ["The gradients are for atoms at rest. Vzz is the tensor's principal value of largest size. A coupling is the size of eQVzz/h, for the isotope's tabulated quadrupole moment Q (Stone, IAEA, INDC(NDS)-0833, 2021). A site's number counts its element's sites in the structure's order.", "Our tests had no ²H. Where water or a CH₃, NH₃ or NH₄ group turns, a measured coupling is an average, and can be far smaller.", "The remaining notes are on the crystal's structure and ground state.", "The gap in r²SCAN is typically 20 to 30% too narrow, by our tests."], "structure": {"cell": {"a": 6.774, "b": 7.875, "c": 11.023, "beta": 122.29}, "sites": [["Ba", "4e", 0.0362, 0.0508, 0.3186], ["Ba", "4e", 0.3551, 0.643, 0.6041], ["O", "4e", 0.1131, 0.1567, 0.105], ["O", "4e", 0.2654, 0.1378, 0.9148], ["O", "4e", 0.2963, 0.5078, 0.1199], ["O", "4e", 0.3101, 0.7017, 0.8394], ["H", "4e", 0.1825, 0.231, 0.6213], ["H", "4e", 0.1979, 0.1485, 0.9741], ["H", "4e", 0.4275, 0.0364, 0.6169], ["H", "4e", 0.457, 0.7408, 0.403]], "relaxed_in": "r²SCAN", "starting_structure": "a measured one, of the deuterated compound, from the Crystallography Open Database"}, "values": {"sites": {"Ba1": {"Vzz_1e21_V_per_m2": -3.57, "asymmetry": 0.36, "isotope": "137Ba", "quadrupole_coupling_size_MHz": 20.4, "highest_NQR_line_MHz": 10.4}, "Ba2": {"Vzz_1e21_V_per_m2": -3.7, "asymmetry": 0.23, "isotope": "137Ba", "quadrupole_coupling_size_MHz": 21.1, "highest_NQR_line_MHz": 10.6}, "O1": {"Vzz_1e21_V_per_m2": 11.9, "asymmetry": 0.03, "Vzz_axis": "towards a neighbouring H", "isotope": "17O", "quadrupole_coupling_size_MHz": 7.36, "highest_NQR_line_MHz": 2.21}, "O2": {"Vzz_1e21_V_per_m2": 10.9, "asymmetry": 0.03, "Vzz_axis": "towards a neighbouring H", "isotope": "17O", "quadrupole_coupling_size_MHz": 6.77, "highest_NQR_line_MHz": 2.03}, "O3": {"Vzz_1e21_V_per_m2": 12.3, "asymmetry": 0.09, "Vzz_axis": "towards a neighbouring H", "isotope": "17O", "quadrupole_coupling_size_MHz": 7.63, "highest_NQR_line_MHz": 2.29}, "O4": {"Vzz_1e21_V_per_m2": 12.1, "asymmetry": 0.09, "Vzz_axis": "towards a neighbouring H", "isotope": "17O", "quadrupole_coupling_size_MHz": 7.5, "highest_NQR_line_MHz": 2.25}, "H1": {"Vzz_1e21_V_per_m2": 4.02, "asymmetry": 0.01, "isotope": "2H", "quadrupole_coupling_size_MHz": 0.278, "highest_NQR_line_MHz": 0.209}, "H2": {"Vzz_1e21_V_per_m2": 3.41, "asymmetry": 0.08, "isotope": "2H", "quadrupole_coupling_size_MHz": 0.236, "highest_NQR_line_MHz": 0.181}, "H3": {"Vzz_1e21_V_per_m2": 4.01, "asymmetry": 0.03, "isotope": "2H", "quadrupole_coupling_size_MHz": 0.277, "highest_NQR_line_MHz": 0.21}, "H4": {"Vzz_1e21_V_per_m2": 4.07, "asymmetry": 0.03, "isotope": "2H", "quadrupole_coupling_size_MHz": 0.281, "highest_NQR_line_MHz": 0.213}}}, "ground_state": {"method": "r²SCAN", "program": "dft", "energy_above_hull_meV_per_atom": 0, "magnetic_order": "none"}, "notes_on_the_results": {"notes": ["By Löwdin's projections, O1's p orbital along the axis of Vzz holds 1.48 electrons, and the two across it 1.79 each on average; O3's p orbital along the axis of Vzz holds 1.47 electrons, and the two across it 1.79 each on average; O4's p orbital along the axis of Vzz holds 1.48 electrons, and the two across it 1.79 each on average. These counts move charge from anions to cations, so they compare only between sites with like neighbours, and to about 0.03 electron. In our tests such counts followed large changes of a gradient, but not always those of about 10%."]}, "run_times": {"this_property": ["r²SCAN single point with electric field gradients (40 atoms, 80 k-points): 11 s on 16 vCPUs (AMD EPYC).", "r²SCAN single point (40 atoms, 80 k-points): 27 s on 16 vCPUs (AMD EPYC).", "Together these used 10 vCPU-minutes."]}}